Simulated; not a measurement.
{"formula": "La2W2O9", "space_group": "P-1", "property": "band gap", "method": {"name": "HSE06, without phonons or spin–orbit coupling, but for the values that name the coupling", "program": "dft", "known_error": "In our tests on 35 oxides of early transition metals to which it gave over 4 eV, HSE06's gap was always wider than the measured one, mostly an edge of absorption, by 1.0 eV on average."}, "notes": ["The change that spin–orbit coupling makes to the gap is from HSE06 made self-consistent with it.", "Coordinates of k are in the reciprocal axes of the conventional cell."], "structure": {"cell": {"a": 7.048, "b": 7.291, "c": 7.305, "alpha": 70.41, "beta": 83.42, "gamma": 84.98}, "sites": [["La", "2i", 0.124, 0.4123, 0.2708], ["La", "2i", 0.3427, 0.8486, 0.7419], ["W", "2i", 0.222, 0.9384, 0.2711], ["W", "2i", 0.3435, 0.3543, 0.7972], ["O", "2i", 0.0091, 0.0956, 0.2287], ["O", "2i", 0.1582, 0.7458, 0.4908], ["O", "2i", 0.1545, 0.3539, 0.6502], ["O", "2i", 0.1818, 0.5282, 0.9039], ["O", "2i", 0.2275, 0.818, 0.0887], ["O", "2i", 0.3127, 0.0899, 0.4167], ["O", "2i", 0.3565, 0.1971, 0.0545], ["O", "2i", 0.4787, 0.4649, 0.2919], ["O", "2i", 0.4873, 0.1543, 0.7233]], "relaxed_in": "r²SCAN", "starting_structure": "a measured one from the Crystallography Open Database"}, "values": {"band_gap_eV": 4.51, "gap_type": "direct", "valence_top_at": "zone-boundary point k = (0, 0.5, 0)", "conduction_bottom_at": "zone-boundary point k = (0, 0.5, 0)", "least_direct_gap_eV": 4.51, "band_gap_with_spin_orbit_eV": 4.49, "least_direct_gap_with_spin_orbit_eV": 4.49}, "ground_state": {"method": "r²SCAN", "program": "dft", "energy_above_hull_meV_per_atom": 0, "band_gap_eV": 3.47, "band_gap_with_spin_orbit_eV": 3.44, "magnetic_order": "none"}, "run_times": {"this_property": ["HSE06 single point with band energies, 2 runs (26 atoms, bands at 1 k-point): 82 s (12 k-points) and 3.2 min (3×3×3 k-mesh) on 16 vCPUs.", "HSE06+SOC single point with band energies (26 atoms, 12 k-points, bands at 1 k-point): 7.2 min on 32 vCPUs (Intel Xeon).", "Together these used 5.1 vCPU-hours."]}}